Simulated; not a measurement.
{"formula": "Zn3P2S8", "space_group": "P-4n2", "property": "surface energy and band edges", "of": {"face": "(0 0 1)", "terminations": ["half a plane of Zn, with Zn at 0.14 Å and 2 S at 1.14 Å beneath it as cut", "half a plane of Zn, with Zn at 0.14 Å and 2 S at 1.14 Å beneath it as cut"]}, "method": {"name": "r²SCAN on a slab, with HSE06 for the band edges that are marked so", "program": "dft", "known_error": "In our tests on ten faces, ionisation energies were on average 0.4 eV off in HSE06 and 0.8 in r²SCAN, and up to 1.1 and 1.7 too low (MgO), and seven faces' affinities 0.3 and 0.4 eV off on average, and up to 0.9 and 1.2; the surface energy is untested."}, "notes": ["The band edges are the crystal's own, and leave out the face's states in the gap, which either side may hold.", "The cut leaves half of one plane on each side, and a face that ends in a whole plane can have very different values.", "The cut breaks 9.8 Zn–S (2.34 to 2.40 Å) bonds per nm², for the two new faces together.", "The slab's two sides end in the same planes, but their atoms may lie differently, so its energy and stress are their means, and any pair of numbers has one for each.", "The slab is bare and stoichiometric. A learned potential (PET-OMat) chose its cut and starting positions, from which r²SCAN relaxed it, with its middle held. A reconstruction may have been missed.", "The remaining notes are on the crystal's structure and ground state.", "The gap in r²SCAN is typically 20 to 30% too narrow, by our tests."], "caution": "Some of these results are doubtful; see the notes after them.", "values": {"mean_surface_energy_J_per_m2": 0.43, "ionisation_energy_eV": [6.88, 6.78], "electron_affinity_eV": [4.16, 4.07], "ionisation_energy_hse06_eV": [7.35, 7.25], "electron_affinity_hse06_eV": [3.89, 3.79], "filled_surface_states_above_valence_top_eV": 0.73, "empty_surface_states_below_conduction_bottom_eV": 0.22, "mean_tensile_surface_stress_averaged_over_directions_N_per_m": -0.2, "outer_atoms_move_out_from_slab_middle_A": [{"Zn": -1.92}, {"Zn": -2.05}]}, "structure": {"cell": {"a": 7.833, "c": 9.096}, "sites": [["Zn", "2a", 0, 0, 0], ["Zn", "4h", 0, 0.5, 0.0154], ["P", "4f", 0.2423, 0.2577, 0.25], ["S", "8i", 0.0235, 0.7485, 0.8622], ["S", "8i", 0.0312, 0.237, 0.3749]], "relaxed_in": "r²SCAN", "starting_structure": "a measured one from the Crystallography Open Database", "slab": {"atoms": 156, "thickness_A": 27.3, "surface_cell": {"a": 7.83, "b": 15.67, "gamma": 90.0}}}, "ground_state": {"method": "r²SCAN", "program": "dft", "energy_above_hull_meV_per_atom": 0, "magnetic_order": "none"}, "notes_on_the_results": {"notes": ["Relaxing moves Zn atoms by up to 2.0 Å, so the values are of a face that has rearranged, and may no longer end as it was cut."]}, "run_times": {"this_property": ["The learned potential PET-OMat, first guess at the structure, which DFT may not use (26 atoms): 11 s on 4 vCPUs (Intel Xeon).", "The learned potential PET-OMat, screening and relaxations of candidate slabs, 3 runs (at most 128 atoms): from 95 s (1 face) to 4.9 min (12 faces) on 16 vCPUs, summing to 9.9 min.", "r²SCAN relaxation in a fixed cell, 7 runs (cell with vacuum): from 43 s (52 atoms, 6 k-points, 8 steps) to 3.4 min (156 atoms, 6 k-points, 7 steps) on 16 vCPUs (AMD EPYC), summing to 10 min.", "r²SCAN single point, 14 runs: from 11 s (78 atoms, 2 k-points, cell with vacuum) to 6.2 min (156 atoms, 28 k-points, cell with vacuum) on 16 vCPUs (AMD EPYC), summing to 19 min.", "r²SCAN single point, 2 runs (26 atoms): 26 s (24 k-points) and 31 s (36 k-points) on 4 vCPUs (AMD EPYC).", "r²SCAN single point with band energies, 3 runs (cell with vacuum): from 2.2 min (78 atoms, 9 k-points, bands at 17 k-points) to 4.6 min (156 atoms, 6 k-points, bands at 17 k-points) on 16 vCPUs (AMD EPYC), summing to 10 min.", "r²SCAN single point with band energies (26 atoms, 3×3×3 k-mesh, bands at 1 k-point): 20 s on 4 vCPUs (AMD EPYC).", "HSE06 single point with band energies (26 atoms, 3×3×3 k-mesh, bands at 1 k-point): 40 s on 16 vCPUs (AMD EPYC).", "HSE06 single point, 2 runs (cell with vacuum): 17 min (52 atoms, 4 k-points) and 21 min (78 atoms, 2 k-points) on 16 vCPUs (AMD EPYC).", "HSE06 single point (104 atoms, 2 k-points, cell with vacuum): 12 min on 32 vCPUs (Intel Xeon).", "Together these used 30 vCPU-hours.", "These runs were for 4 cuts of its faces together."]}}